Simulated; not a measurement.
{"formula": "Ag4ZrSe4", "space_group": "I-42m", "property": "spin–orbit splittings at the band edges", "method": {"name": "r²SCAN with spin–orbit coupling", "program": "dft", "known_error": "In our tests on 11 semiconductors with no atom heavier than tellurium, r²SCAN's split-off energies were typically 5% under the measured ones (in Carrier and Wei, arXiv:cond-mat/0403409), while its gaps are usually too narrow, and its spin splittings have had only one test against measurement (Sakano et al., arXiv:1205.3005)."}, "notes": ["The bands, and so the gap, were made self-consistent with spin–orbit coupling, with no atom moved.", "Coordinates of k are in the reciprocal axes of the conventional cell.", "The remaining notes are on the crystal's structure and ground state.", "r²SCAN+rVV10 puts Cu's and Ag's filled d levels too high, so such a compound's gap is typically 0.6 to 1.1 eV too narrow, and can close."], "structure": {"cell": {"a": 6.235, "c": 11.824}, "sites": [["Ag", "4c", 0, 0.5, 0], ["Ag", "4e", 0, 0, 0.2642], ["Zr", "2a", 0, 0, 0], ["Se", "8i", 0.2375, 0.2375, 0.1251]], "relaxed_in": "r²SCAN+rVV10", "starting_structure": "a calculated one from the Alexandria database"}, "values": {"r²SCAN_gap_without_the_coupling_eV": 1.38, "r²SCAN_gap_with_the_coupling_eV": 1.35, "valence_top_at": "near k = (0.44, 0.44, 0)", "conduction_bottom_at": "Γ", "valence_spin_splitting_meV": 67, "valence_spin_splitting_coefficient_α_eV_Å": 0.78, "conduction_spin_splitting_meV": 0, "conduction_spin_splitting_coefficient_α_eV_Å": "under 0.05"}, "ground_state": {"method": "r²SCAN+rVV10", "program": "dft", "energy_above_hull_meV_per_atom": 80, "magnetic_order": "none"}, "notes_on_the_results": {"notes": ["Without the coupling, neither edge is a threefold level that lies clear of the other bands, so no split-off energy is given.", "Spins at the valence edge: the band's two branches lie 67 meV apart. The edge lies 0.079 Å⁻¹ from the zone-boundary point k = (0.5, 0.5, 0), where time reversal makes them meet, and 25 meV higher than the band there. Near that point they part by 2αk, with a linear coefficient α of 0.78 eV Å along [1 1 0] and next to nothing across it. The spins keep mostly to one axis, along [1 −1 0]. Their component along it makes up 100% of their squared length, with each direction of k weighted by its splitting squared. The points that are equivalent to it, or nearly, have other axes, and over them all the share is 50%. Rashba's pattern makes up 48% of the spins' squared length, with the same weights.", "Spins at the conduction edge: the band's two branches lie within 1 meV of each other. Near Γ they have no splitting that is linear in k, or one with a coefficient under 0.05 eV Å."]}, "run_times": {"this_property": ["r²SCAN single point, 2 runs (9 atoms): 7 s (36 k-points) and 15 s (200 k-points) on 4 vCPUs (AMD EPYC).", "r²SCAN single point with band energies, 3 runs (9 atoms, 36 k-points): from 10 s (bands at 14 k-points) to 18 s (bands at 50 k-points) on 4 vCPUs (AMD EPYC), summing to 40 s.", "r²SCAN+SOC single point with band energies (9 atoms, 36 k-points, with a search for the band edges over many further k-points): 32 s on 16 vCPUs (AMD EPYC).", "Together these used 13 vCPU-minutes."]}}